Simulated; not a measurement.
{"title": "HF breaking the Si–Si back bond of (*Si)₂(*SiF)SiF, on Si(100)-(2×1), with one F on each dimer atom (doped with P)", "sort": "cleavage of a back bond", "process": "chemical etching, by neutral molecules or atoms in a vacuum, with no ions, light or solvent", "equation": "(*Si)₂(*SiF)SiF + HF(g) → (*Si)(*SiF)SiF₂ + *SiH", "notation": "A star marks an atom that is bound to the rest of the solid, a dot a dangling bond, and (g) one molecule or atom in the gas.", "surface": "Si(100)-(2×1), with one F on each dimer atom. P took the place of one Si atom below the surface, two bonds from the reacting atom. The cell is neutral.", "molecules": ["HF, hydrogen fluoride"], "series": [{"series": "A molecule breaks one of a surface atom's bonds (the proton's relay: none; the surface: Si(100)-(2×1), with one F on each dimer atom; the site: 1; the bond: to *Si (a back bond); the atom's end groups: F; the atom's bonds to the solid: 3; the dopant: P)", "what_changes": "the etchant", "here": "HF"}, {"series": "A molecule breaks one of a surface atom's bonds (the etchant: HF; the proton's relay: none; the surface: Si(100)-(2×1), with one F on each dimer atom; the site: 1; the atom's end groups: F; the atom's bonds to the solid: 3; the dopant: P; the kind of bond: one to the solid)", "what_changes": "the bond", "here": "to *Si (a back bond)"}, {"series": "A molecule breaks one of a surface atom's bonds (the etchant: HF; the proton's relay: none; the surface: Si(100)-(2×1), with one F on each dimer atom; the site: 1; the bond: to *Si (a back bond); the atom's end groups: F; the atom's bonds to the solid: 3)", "what_changes": "the dopant", "here": "P"}, {"series": "A molecule breaks one of a surface atom's bonds (the etchant: HX; the proton's relay: none; the surface: Si(100)-(2×1), with one X on each dimer atom; the site: 1; the bond: to *Si (a back bond); the atom's end groups: X; the atom's bonds to the solid: 3; the dopant: P)", "what_changes": "the halogen X", "here": "F"}], "method": {"slab": "The slab was cut from the bulk crystal, with 7 atomic layers and an H-capped back. The lowest 2 layers and their H are held. For this record DFT relaxed all but the 32 held atoms of the slab's 80 (Si₅₅PH₁₆F₈), in a periodic cell of 10.87 by 10.87 Å at 90° (1.18 nm²) that is 25 Å high. The cell's sides and the held atoms' places were set beforehand, with our DFT code, another plane-wave PAW code.", "dft": "Plane-wave PAW DFT in VASP 6.6.1, with a cutoff of 500 eV, a 2×2 mesh of k-points shifted from Γ by 0.5 and 0.5 of a step, Gaussian smearing of 0.01 eV and a dipole correction. Each gas is one molecule in a box, at the same cutoff. The PAW datasets are VASP's F_GW_new, H_GW, P_h and Si, whose projectors are applied in real space on slabs. Structures were converged on r²SCAN+rVV10's own forces, to 0.03 eV/Å unless a doubt says otherwise, by our optimiser, in which a learned potential only chooses the next point. Each energy is then a single point from a fresh start, with its total moment held at a whole number. Where a closed shell on a slab had orbitals that polarise easily, or a narrow gap, a start with opposed moments was tried too, and a triplet if that won, if the gap was narrow or, in r²SCAN+rVV10, if one atom had filled and empty levels close together. A molecule with a small gap was tried at other total moments. Other methods began from r²SCAN+rVV10's moments, and on a slab kept an open shell's total. The lowest state is given, and that search can miss a lower one. The values in HSE06-D3(BJ), rev-vdW-DF2 and RPBE are such single points on r²SCAN+rVV10's structures, and not those methods' own minima or saddles. RPBE has no dispersion term, so can put a state that dispersion binds, as it does a large adsorbed molecule, far too high. Short launches in RPBE start each run, seed its spins, and print the charges of r²SCAN+rVV10's orbitals, which they then hold still. Their energies and forces, of which VASP can warn, aren't used. HSE06's exact exchange is on VASP's coarser grid (PRECFOCK = Fast), which by an estimate puts about 1% of such cases off by 0.02 to 0.05 eV, or over 10% of a small value.", "search": "Paths were searched with the potential PET-MAD (PET-MAD-S 1.6, learned from r²SCAN without spin), with D3(BJ) added. From 2 choices of reacting atoms it relaxed 101 poses with the bonds half made, tried to climb from 7 of them to saddles, and drove the bonds from 10 other starts, and found 16 paths, repeats included. 5 of the lowest paths were then tried in DFT. The record gives one that runs downhill from the gas if there is one, and otherwise the lowest, preferring those without side reactions. Each saddle has a negative curvature in DFT, and was followed down on both sides. A lower path, or another reaction altogether, may exist. Any barrier between the gas and the path's start wasn't searched for in DFT. Beside those counts, a second search from 23 new starts, with another learned potential, offered DFT two further paths. The path that is given came from it. The lowest product was also sought by a second search, from new starts.", "zero_point_terms": "They are harmonic, from the vibrations of 10 atoms at and around the reacting bonds, with all the others held. DFT's are from central differences of 0.03 Å, which soften the turning of an X–H, so that a free H₂'s or HF's reads up to about 200i cm⁻¹. "}, "known_errors": ["Where 17 saddles from the same search were set against experiments, mostly for small molecules on silicon and metals, r²SCAN+rVV10's energy from the gas was off by 0.38 eV on average (70% of their mean size), and too low in 16. Against seven measured activation energies of eliminations from silanes, halodisilanes and germanes in the gas, r²SCAN+rVV10 with zero-point terms was off by 0.18 eV on average (8%), and missed our mark on the changes between like reactions (0.28 eV off, or about 100% of their mean size). On those molecules ωB97M-V (7%) and CCSD(T) (5%) met our marks. The highest step of one atom's removal didn't predict the measured activation energies of eight whole etches of Si and SiO₂, and missed our mark. Three of those, all by halogens or their atoms, had a stage for which no path to a stable product was found, and the other five were off by 0.8 eV on average (about 80%). These checks, and any counts of repeated searches, are from calculations in our DFT code, another code. The quickest 26 of 28 steps that were searched afresh in both codes had the same sort of outcome, though in one a search found only a part of the path. Their r²SCAN+rVV10 barriers and other energies differed by a mean 0.018 eV (under 2%), and by at most 0.05 eV but for two reaction energies (0.13 and 0.28 eV), whose searches probably found different products. The other 2 weren't compared.", "In a random 44 steps with a whole barrier, a harder search from another seed moved that by a mean 0.04 eV (3%), and lowered no highest saddle by over 0.05 eV, but in two it found only a barrier 0.3 or 0.5 eV (5 or 48%) higher. Of eight with a partial or stray path, it lowered one by 1.05 eV (75% of those barriers' mean). Of 11 with no barrier, it gave a saddle in one. ", "Energies are electronic ones, extrapolated to no smearing, with no zero-point, thermal or entropy terms and no spin–orbit coupling. They hold for this slab and coverage, and the slab's size wasn't varied for this case.", "One dopant atom in so small a slab is very heavy doping (about 2% of its Si atoms), with no depletion layer. Where its carrier leaves the band for the reacting site, the k-mesh is coarse: in our DFT code a finer one lowered two such barriers on B-doped Si by 0.09 eV (6%). "], "doubts": ["Some of these results are doubtful; see the notes after them."], "reacting_bonds": {"mechanism_searched": "The reacting Si atom gains F, and the Si atom from which it parts gains H.", "site_and_mechanism": "directly", "bonds_to_form": ["Si49–F81", "Si48–H82"], "bonds_to_break": ["F81–H82", "Si49–Si48"]}, "outcome": "One saddle was found on the path.", "values": [{"quantity": "barrier", "definition": "The energy of the saddle less that of the path's start.", "eV": {"r²SCAN+rVV10": 1.64, "HSE06-D3(BJ)": 1.78, "rev-vdW-DF2": 1.57, "RPBE": 1.59}, "agreement": "The slab's 3 methods with dispersion span 0.21 eV, or 13% of r²SCAN+rVV10's value.", "zero_point_term_to_add_eV": {"r²SCAN+rVV10": -0.11}}, {"quantity": "saddle's energy from the gas", "definition": "The energy of the saddle less that of the reactants apart. It's negative where the saddle lies below the gas's level.", "eV": {"r²SCAN+rVV10": 1.18, "HSE06-D3(BJ)": 1.43, "rev-vdW-DF2": 1.18, "RPBE": 1.59}, "agreement": "The slab's 3 methods with dispersion agree on the sign, and span 0.25 eV, or 21% of r²SCAN+rVV10's value. RPBE, without dispersion, has the same sign as r²SCAN+rVV10.", "zero_point_term_to_add_eV": {"r²SCAN+rVV10": -0.06}}, {"quantity": "reverse barrier", "definition": "The energy of the saddle less that of the path's end.", "eV": {"r²SCAN+rVV10": 1.84, "HSE06-D3(BJ)": 1.82, "rev-vdW-DF2": 1.69, "RPBE": 1.67}, "agreement": "The slab's 3 methods with dispersion span 0.15 eV, or 8% of r²SCAN+rVV10's value.", "zero_point_term_to_add_eV": {"r²SCAN+rVV10": -0.08}}, {"quantity": "adsorption energy", "definition": "The energy of the path's start less that of the reactants apart. It's negative where the gas binds, before it reacts. Only places near the reacting sites were searched.", "eV": {"r²SCAN+rVV10": -0.46, "HSE06-D3(BJ)": -0.35, "rev-vdW-DF2": -0.38, "RPBE": -0.01}, "agreement": "The slab's 3 methods with dispersion agree on the sign, and span 0.11 eV, or 24% of r²SCAN+rVV10's value.", "zero_point_term_to_add_eV": {"r²SCAN+rVV10": 0.05}}, {"quantity": "reaction energy", "definition": "The energy of the path's end less that of the reactants apart. It's negative where the step releases energy. The product is the minimum in which this path ends, and may not be the lowest.", "eV": {"r²SCAN+rVV10": -0.66, "HSE06-D3(BJ)": -0.39, "rev-vdW-DF2": -0.5, "RPBE": -0.08}, "agreement": "The slab's 3 methods with dispersion agree on the sign, and span 0.27 eV, or 41% of r²SCAN+rVV10's value. RPBE, without dispersion, has the same sign as r²SCAN+rVV10.", "zero_point_term_to_add_eV": {"r²SCAN+rVV10": 0.02}}, {"quantity": "reaction energy to the lowest product found", "definition": "The same equation's energy, to the lowest product of a separate search over sites and conformers, which a learned potential proposed and DFT relaxed. No path to that product was calculated. This case's series take this value. Its route or site: directly. In it Si41 is bonded to H82, P37, Si34 and Si50; Si49 is bonded to F81, F73, Si48 and Si52; F81 is bonded to Si49; H82 is bonded to Si41.", "eV": {"r²SCAN+rVV10": -0.82, "HSE06-D3(BJ)": -0.57, "rev-vdW-DF2": -0.67, "RPBE": -0.28}, "agreement": "The slab's 3 methods with dispersion agree on the sign, and span 0.25 eV, or 30% of r²SCAN+rVV10's value. RPBE, without dispersion, has the same sign as r²SCAN+rVV10."}], "rate_constants": {"about": "log₁₀ of rates in s⁻¹ over one saddle at one site, by harmonic transition-state theory. Each takes its method's energies, and r²SCAN+rVV10's quantum vibrations of the atoms that the zero-point terms cover, with those under 50 cm⁻¹ raised to that. The spread is that of the methods with dispersion. It isn't the whole error, since tunnelling, other paths, anharmonic motion and the other atoms' entropy are left out. None is given where a barrier is too low for the theory, or from a molecule that the method binds by under 3kT. They haven't been checked against measurements, and aren't rates of growth or etching.", "tables": [{"of": "From the gas over the saddle. It's for a free site and an ideal gas at 1 Torr, and holds while adsorbed molecules mostly desorb again. None is given where they would mostly fill the site.", "rates": [{"celsius": 25, "log10_per_second": {"r²SCAN+rVV10": -15.8, "HSE06-D3(BJ)": -20.0, "rev-vdW-DF2": -15.8, "RPBE": -22.6}, "spread_in_decades": 4.2}, {"celsius": 250, "log10_per_second": {"r²SCAN+rVV10": -7.7, "HSE06-D3(BJ)": -10.1, "rev-vdW-DF2": -7.7, "RPBE": -11.6}, "spread_in_decades": 2.4}, {"celsius": 600, "log10_per_second": {"r²SCAN+rVV10": -3.3, "HSE06-D3(BJ)": -4.7, "rev-vdW-DF2": -3.3, "RPBE": -5.6}, "spread_in_decades": 1.4}]}, {"of": "From the path's start over the saddle. The molecule can desorb instead, so this doesn't rank gases by how readily they react.", "rates": [{"celsius": 25, "log10_per_second": {"r²SCAN+rVV10": -13.5, "HSE06-D3(BJ)": -15.8, "rev-vdW-DF2": -12.2, "RPBE": null}, "spread_in_decades": 3.6}, {"celsius": 250, "log10_per_second": {"r²SCAN+rVV10": -2.4, "HSE06-D3(BJ)": -3.7, "rev-vdW-DF2": -1.7, "RPBE": null}, "spread_in_decades": 2.0}, {"celsius": 600, "log10_per_second": {"r²SCAN+rVV10": 3.5, "HSE06-D3(BJ)": 2.7, "rev-vdW-DF2": 3.9, "RPBE": null}, "spread_in_decades": 1.2}]}, {"of": "Backwards from the path's end over the saddle.", "rates": [{"celsius": 25, "log10_per_second": {"r²SCAN+rVV10": -17.0, "HSE06-D3(BJ)": -16.6, "rev-vdW-DF2": -14.4, "RPBE": -14.1}, "spread_in_decades": 2.6}, {"celsius": 250, "log10_per_second": {"r²SCAN+rVV10": -4.0, "HSE06-D3(BJ)": -3.7, "rev-vdW-DF2": -2.5, "RPBE": -2.3}, "spread_in_decades": 1.5}, {"celsius": 600, "log10_per_second": {"r²SCAN+rVV10": 3.0, "HSE06-D3(BJ)": 3.1, "rev-vdW-DF2": 3.8, "RPBE": 4.0}, "spread_in_decades": 0.8}]}]}, "notes": ["HSE06-D3(BJ)'s values, and any that build on them, are less sure for the surface before the step, the path's start, the saddle and the path's end, where r²SCAN+rVV10's gap is under 0.3 eV, since exact exchange on so few k-points can open a false gap."], "states": {"about": "All of these are r²SCAN+rVV10's, unless a key names another method. An atom's number is its place in the cell, and a bonded neighbour is any atom within about 1.3 times the sum of the covalent radii, which at a saddle can be a mere contact. Energies count from the surface before the step, with any arriving gas far away. An imaginary wavenumber is from DFT's curvature along a direction that the optimiser's model gave, so its size is roughly a lower limit. Stiff vibrations are the harmonic ones above 1300 cm⁻¹, of the atoms around the reacting bonds alone. An atom's moment is that within its Voronoi cell. A slab's gap and edges are those of the whole thin slab at its k-points, surface states and underside included, so they aren't the material's own. Those points omit Γ, so they can overstate even the slab's gap, and serve only to compare states. Where a molecule has no bound empty level, its LUMO is a state of its box. The dipole is the whole cell's, and is positive where its positive end is on top. Bader's charges are left out where their basins were doubtful, and on a slab with covalent bonds between like atoms, where their signs can mislead. Hirshfeld's are on another scale, and are usually several times smaller. ", "in_order": [{"state": "the surface before the step", "is": "a minimum", "lengths_Å": {"Si49–Si48": 2.33}, "bonded_neighbours_Å": {"Si48": "Si49 2.33, Si56 2.35, Si36 2.35, Si33 2.36", "Si49": "F73 1.60, Si48 2.33, Si41 2.36, Si52 2.40"}, "hirshfeld_charges_e": {"Si48": -0.02, "Si49": 0.18}, "moments_muB": {"cell": 1.0}, "gap_eV": {"r²SCAN+rVV10": 0.0, "HSE06-D3(BJ)": 0.0}, "dipole_e_Å": -1.02}, {"state": "the arriving gas", "is": "a molecule of HF", "lengths_Å": {"F81–H82": 0.92}, "stiff_vibrations_per_cm": [4055], "bonded_neighbours_Å": {"F81": "H82 0.92", "H82": "F81 0.92"}, "hirshfeld_charges_e": {"F81": -0.22, "H82": 0.22}, "homo_lumo_gap_eV": {"r²SCAN+rVV10": 9.72, "HSE06-D3(BJ)": 10.73}}, {"state": "the path's start", "is": "a minimum", "energy_eV": -0.46, "lengths_Å": {"Si49–F81": 3.32, "Si48–H82": 4.43, "F81–H82": 0.93, "Si49–Si48": 2.33}, "stiff_vibrations_per_cm": [3795], "bonded_neighbours_Å": {"Si48": "Si49 2.33, Si56 2.35, Si36 2.35, Si33 2.36", "Si49": "F73 1.63, Si48 2.33, Si41 2.35, Si52 2.39", "F81": "H82 0.93", "H82": "F81 0.93"}, "hirshfeld_charges_e": {"Si48": -0.02, "Si49": 0.17, "F81": -0.16, "H82": 0.18}, "moments_muB": {"cell": 1.0}, "gap_eV": {"r²SCAN+rVV10": 0.0, "HSE06-D3(BJ)": 0.0}, "dipole_e_Å": -0.88}, {"state": "the saddle", "is": "a saddle", "energy_eV": 1.18, "lengths_Å": {"Si49–F81": 1.89, "Si48–H82": 1.89, "F81–H82": 1.09, "Si49–Si48": 2.72}, "angles_deg": {"H82–F81–Si49": 80, "Si48–Si49–F81": 76, "F81–H82–Si48": 156, "Si49–Si48–H82": 48}, "imaginary_wavenumber_per_cm": 622, "stiff_vibrations_per_cm": [1671], "bonded_neighbours_Å": {"Si48": "H82 1.89, Si36 2.34, Si56 2.35, Si33 2.37, Si49 2.72", "Si49": "F73 1.63, F81 1.89, Si41 2.36, Si52 2.40, Si48 2.72", "F81": "H82 1.09, Si49 1.89", "H82": "F81 1.09, Si48 1.89"}, "hirshfeld_charges_e": {"Si48": -0.05, "Si49": 0.24, "F81": -0.07, "H82": 0.08}, "moments_muB": {"cell": 1.0}, "gap_eV": {"r²SCAN+rVV10": 0.0, "HSE06-D3(BJ)": 0.0}, "dipole_e_Å": -1.0}, {"state": "the path's end", "is": "a minimum", "energy_eV": -0.66, "lengths_Å": {"Si49–F81": 1.59, "Si48–H82": 1.49, "F81–H82": 2.24, "Si49–Si48": 3.52}, "stiff_vibrations_per_cm": [2157], "bonded_neighbours_Å": {"Si48": "H82 1.49, Si36 2.33, Si33 2.33, Si56 2.34", "Si49": "F81 1.59, F73 1.61, Si52 2.38, Si41 2.42", "F81": "Si49 1.59", "H82": "Si48 1.49"}, "hirshfeld_charges_e": {"Si48": 0.05, "Si49": 0.34, "F81": -0.17, "H82": -0.09}, "moments_muB": {"cell": 1.0}, "gap_eV": {"r²SCAN+rVV10": 0.0, "HSE06-D3(BJ)": 0.0}, "dipole_e_Å": -1.02}]}, "structures": {"about": "Positions in Å of the reacting groups and the atoms that hold them, with the vacuum along +z. The minima and saddles are r²SCAN+rVV10's. The slab is periodic in its plane, so two bonded atoms may be printed a cell apart.", "the path's start": "Si33 0.00 5.44 12.43; Si36 2.72 2.72 12.26; Si41 4.16 6.72 13.61; Si48 1.40 4.01 13.70; Si49 3.24 4.91 14.80; Si52 4.94 3.22 14.83; Si56 0.50 2.21 14.90; F73 2.91 5.43 16.31; F81 2.70 8.02 15.86; H82 2.71 7.26 16.41", "the saddle": "Si33 0.00 5.41 12.44; Si36 2.75 2.74 12.28; Si41 4.18 6.73 13.60; Si48 1.44 4.04 13.73; Si49 3.55 5.05 15.12; Si52 4.97 3.13 14.84; Si56 0.49 2.21 14.87; F73 4.38 5.46 16.46; F81 2.04 5.66 16.08; H82 1.55 5.10 15.30", "the path's end": "Si33 -0.06 5.44 12.36; Si36 2.72 2.72 12.22; Si41 4.23 6.72 13.76; Si48 1.30 3.99 13.57; Si49 4.00 5.10 15.54; Si52 5.09 3.09 14.89; Si56 0.50 2.23 14.91; F73 5.13 5.58 16.58; F81 2.69 5.12 16.44; H82 2.23 4.93 14.25"}, "notes_on_the_results": {"doubts": ["In the surface before the step, the path's start, the saddle and the path's end the slab has no gap over its k-points, as where a carrier spreads through it, so its total moment is only the one that was imposed. "]}, "run_times": ["r²SCAN+rVV10 relaxation in VASP, with the learned potential PET-MAD choosing the steps (80 atoms): 922 s on 16 vCPUs (AMD EPYC).", "r²SCAN+rVV10 single point in VASP, after a rough start in RPBE, 12 runs (80 to 82 atoms): 331 to 678 s each on 32 vCPUs (AMD EPYC, Intel Xeon).", "search for the step's paths with the learned potential PET-MAD and D3(BJ) (82 atoms): 1,554 s on 16 vCPUs (AMD EPYC).", "starts for a second search with the learned potential PET-MAD and D3(BJ) (82 atoms): 267 s on 8 vCPUs (AMD EPYC).", "searches for saddles and their ends with a learned potential, and not DFT (82 atoms): 83 s on one shared H100.", "single points on a second search's paths with the learned potential PET-MAD and D3(BJ) (82 atoms): 51 s on 4 vCPUs (AMD EPYC).", "r²SCAN+rVV10 relaxation in VASP, with the learned potential PET-MAD choosing the steps, 8 runs (80 to 82 atoms): 454 to 1,182 s each on 32 vCPUs (AMD EPYC, Intel Xeon).", "r²SCAN+rVV10 relaxation of a molecule in VASP, with the learned potential PET-MAD choosing the steps (2 atoms): 112 s on 8 vCPUs (AMD EPYC).", "r²SCAN+rVV10 single point of a molecule in VASP, after a rough start in RPBE (2 atoms): 94 s on 8 vCPUs (AMD EPYC).", "r²SCAN+rVV10 search for saddles and their ends in VASP, with the learned potential PET-MAD choosing the steps (82 atoms): 8,181 s on 32 vCPUs (Intel Xeon).", "search for the lowest product with the learned potential PET-MAD and D3(BJ) (82 atoms): 197 s on 16 vCPUs (Intel Xeon).", "first guesses at the step's saddles with the learned potential PET-MAD and D3(BJ) (82 atoms): 194 s on 16 vCPUs (Intel Xeon).", "relaxations with a learned potential, and not DFT (82 atoms): 15 s on one shared H100.", "checks of the proposed structures with the learned potential PET-MAD and D3(BJ) (82 atoms): 19 s on 8 vCPUs (Intel Xeon).", "rev-vdW-DF2 single point in VASP, after a rough start in RPBE, 5 runs (80 to 82 atoms): 263 to 361 s each on 32 vCPUs (AMD EPYC).", "RPBE single point in VASP, after a rough start in RPBE, 5 runs (80 to 82 atoms): 163 to 345 s each on 32 vCPUs (AMD EPYC, Intel Xeon).", "HSE06-D3(BJ) single point in VASP, after a rough start in RPBE, 5 runs (80 to 82 atoms): 1,251 to 1,568 s each on 32 vCPUs (AMD EPYC).", "rev-vdW-DF2 single point of a molecule in VASP, after a rough start in RPBE (2 atoms): 34 s on 8 vCPUs (AMD EPYC).", "RPBE single point of a molecule in VASP, after a rough start in RPBE (2 atoms): 20 s on 8 vCPUs (AMD EPYC).", "HSE06-D3(BJ) single point of a molecule in VASP, after a rough start in RPBE (2 atoms): 30 s on 8 vCPUs (AMD EPYC).", "r²SCAN+rVV10 force constants by finite differences in VASP, 4 runs (80 to 82 atoms): 7,741 to 10,618 s each on 32 vCPUs (AMD EPYC, Intel Xeon).", "r²SCAN+rVV10 force constants by finite differences in VASP (2 atoms): 263 s on 8 vCPUs (AMD EPYC)."]}